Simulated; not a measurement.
{"pair": "Ca–Cu", "atomic_numbers": [20, 29], "series": ["Short-range repulsion between Ca and another atom", "Short-range repulsion between Cu and another atom"], "about": "The energy of two neutral atoms as they're pushed together, over that of the separate atoms in the same method. It sets how an ion scatters and slows in plasma etching, sputtering and implantation. Each value is that of the lowest electronic state found with the nuclei at rest. A real collision can be too fast to stay in that state, and can eject electrons, and in a solid the neighbours change the last few eV.", "method": "All-electron calculations in PySCF, spin-unrestricted, with scalar relativity (spin-free X2C), Gaussian nuclei, density fitting and no spin–orbit coupling. The basis is Dyall's uncontracted all-electron triple-zeta one, to which we added even-tempered diffuse functions, and d and f functions in its gaps. It has no counterpoise correction. Of the functionals, r²SCAN is the main one, and only ωB97M-V has a term for dispersion.", "search": "At each distance r²SCAN searched the spins and the numbers of filled σ, π, δ and φ orbitals, in the like double-zeta basis, with real orbitals and the symmetry C2v. It moved one electron at a time, tried the neighbouring distances' configurations and orbitals, and tried opposite spins on the two atoms. The other methods ranked up to twelve of its configurations within 2 eV of its lowest, in that basis. Its own lowest few and each of theirs were then run in the triple-zeta basis, where each method gives its lowest. They all start from r²SCAN's orbitals, so they can miss a state that it puts higher or lacks, as where Hartree–Fock would part the two spins further, or slide into another of the same symmetry. No solution's stability was tested, so one may be a saddle point, and too high. For each free atom, up to eight within 2 eV were run in every method. A d-block atom was also run from every high-spin filling of its s and d orbitals, and of their hybrids. Under about 100 eV, Hartree–Fock then made a like search of its own for the pair, and gives the lower of its two results. MP2 and CCSD(T) weren't run on that search's states.", "correlated_methods": "CCSD(T) is unrestricted MP2 in the triple-zeta basis, plus the difference between CCSD(T) and MP2 in the double-zeta one, without its highest empty orbitals. For the pair it's the lowest over the configurations that are lowest in r²SCAN, ωB97M-V or MP2. A run with an amplitude over 0.6 has broken down, and isn't counted, for the pair or for an atom. CCSD(T) also needs the same Hartree–Fock determinant in both bases. So under 100 eV it isn't given where a jump in the difference between their MP2 correlation energies suggests otherwise, as at about 0.2% of points. MP2 and CCSD(T) correlate the outer 29 of the 49 electrons, and are given only at distances where a gap still lies between those and the rest. In MP2 tests of four heavy pairs that freeze shallow shells, that raised the repulsion by up to 4% at 20 to 110 eV, and by up to 16% at a few eV.", "formulas": "ZBL, Kr–C and Molière aren't calculations of this pair. They're the general screened Coulomb formulas that simulators of sputtering and implantation use, with the last two on Firsov's screening length, as in SDTrimSP's manual (Mutzke et al., report IPP 2019-02).", "numerical_checks": "A sample of 89 pairs was searched again, about twice as widely. Atoms with open d shells are the hardest to search, and there is one such atom in 39 of those pairs, and two in 14. Of the sample's 1845 distances, the second search was over 0.05 eV lower at 5 (at worst by 0.08 eV, for Mg–La at 2.2 Å, or 4% of its energy of 2.11 eV), and the first at 4 (at worst by 0.12 eV, for Br–Zr at 2 Å, or 7.1% of its energy of -1.67 eV). At 24 test geometries of 12 pairs, a much finer grid, exact integrals on the same density, and dropping fewer nearly dependent functions each moved r²SCAN's repulsion by at most 0.004 eV, and at most 0.7%.", "lab_check": "This sort of pair hasn't been checked against measurements, which we have only for pairs of noble gases. Pairs of noble gases missed our check against 26 curves of 14 pairs, which were fitted to the scattering of fast beams between 1954 and 1974, and mostly come from one review (Leonas, Sov. Phys. Usp. 15, 266 (1973)). At the middles of those curves, from 0.4 to 78 eV, r²SCAN's closest approach is off by a mean 5.4% (the mark was 5%, the signed mean is +3.7% and the worst 13%), CCSD(T)'s by 5.4% and the ZBL formula's by 9.7%. In its changes between pairs, of a mean 0.61 Å, r²SCAN is off by 21% (the mark was a third), with the right sign in 219 of the 222 over 0.1 Å.", "free_atoms_in_r²SCAN": {"Ca": {"spin": 0, "highest_filled_level_eV": -3.83}, "Cu": {"spin": 1, "highest_filled_level_eV": -4.91}}, "energies_eV": [{"distance_Å": 0.2, "r²SCAN": 10786.0, "LDA": 10766.9, "PBE0": 10782.6, "ωB97M-V": 10788.3, "Hartree–Fock": 10794.5, "ZBL": 10560.9, "Kr–C": 10615.9, "Molière": 10291.2}, {"distance_Å": 0.25, "r²SCAN": 6602.8, "LDA": 6587.2, "PBE0": 6599.9, "ωB97M-V": 6604.2, "Hartree–Fock": 6608.4, "MP2": 6610.8, "CCSD(T)": 6609.1, "ZBL": 6534.8, "Kr–C": 6645.8, "Molière": 6568.9}, {"distance_Å": 0.3, "r²SCAN": 4238.2, "LDA": 4226.0, "PBE0": 4236.1, "ωB97M-V": 4239.7, "Hartree–Fock": 4240.9, "MP2": 4244.2, "CCSD(T)": 4242.3, "ZBL": 4278.2, "Kr–C": 4401.7, "Molière": 4476.4}, {"distance_Å": 0.35, "r²SCAN": 2860.6, "LDA": 2850.5, "PBE0": 2859.1, "ωB97M-V": 2862.2, "Hartree–Fock": 2862.6, "MP2": 2866.1, "CCSD(T)": 2864.1, "ZBL": 2920.5, "Kr–C": 3033.9, "Molière": 3193.5}, {"distance_Å": 0.4, "r²SCAN": 2024.3, "LDA": 2015.8, "PBE0": 2023.2, "ωB97M-V": 2026.0, "Hartree–Fock": 2026.8, "MP2": 2029.8, "CCSD(T)": 2027.9, "ZBL": 2059.9, "Kr–C": 2155.1, "Molière": 2354.5}, {"distance_Å": 0.45, "r²SCAN": 1481.0, "LDA": 1473.9, "PBE0": 1480.4, "ωB97M-V": 1482.7, "Hartree–Fock": 1483.9, "MP2": 1486.4, "CCSD(T)": 1484.7, "ZBL": 1491.7, "Kr–C": 1568.1, "Molière": 1778.1}, {"distance_Å": 0.5, "r²SCAN": 1080.0, "LDA": 1074.2, "PBE0": 1080.0, "ωB97M-V": 1082.2, "Hartree–Fock": 1084.0, "MP2": 1084.7, "CCSD(T)": 1083.9, "ZBL": 1103.9, "Kr–C": 1163.8, "Molière": 1367.1}, {"distance_Å": 0.6, "r²SCAN": 562.3, "LDA": 558.5, "PBE0": 562.4, "ωB97M-V": 563.9, "Hartree–Fock": 564.3, "MP2": 565.1, "CCSD(T)": 564.3, "ZBL": 636.4, "Kr–C": 672.5, "Molière": 839.5}, {"distance_Å": 0.7, "r²SCAN": 310.6, "LDA": 307.9, "PBE0": 311.0, "ωB97M-V": 312.1, "Hartree–Fock": 312.7, "MP2": 312.9, "CCSD(T)": 312.4, "ZBL": 386.4, "Kr–C": 408.8, "Molière": 533.6}, {"distance_Å": 0.8, "r²SCAN": 183.5, "LDA": 181.5, "PBE0": 184.1, "ωB97M-V": 185.1, "Hartree–Fock": 186.4, "MP2": 185.6, "CCSD(T)": 185.4, "ZBL": 243.8, "Kr–C": 258.2, "Molière": 347.2}, {"distance_Å": 0.9, "r²SCAN": 113.8, "LDA": 112.1, "PBE0": 114.6, "ωB97M-V": 115.4, "Hartree–Fock": 117.5, "MP2": 115.6, "CCSD(T)": 115.7, "ZBL": 158.5, "Kr–C": 168.0, "Molière": 229.7}, {"distance_Å": 1.0, "r²SCAN": 71.89, "LDA": 70.44, "PBE0": 72.84, "ωB97M-V": 73.54, "Hartree–Fock": 76.3, "MP2": 73.41, "CCSD(T)": 73.92, "ZBL": 105.6, "Kr–C": 111.9, "Molière": 154.0}, {"distance_Å": 1.1, "r²SCAN": 45.34, "LDA": 44.05, "PBE0": 46.39, "ωB97M-V": 47.02, "Hartree–Fock": 50.18, "MP2": 46.56, "CCSD(T)": 47.36, "ZBL": 71.75, "Kr–C": 75.86, "Molière": 104.3}, {"distance_Å": 1.2, "r²SCAN": 28.37, "LDA": 27.23, "PBE0": 29.49, "ωB97M-V": 30.04, "Hartree–Fock": 33.34, "MP2": 29.32, "CCSD(T)": 30.3, "ZBL": 49.63, "Kr–C": 52.17, "Molière": 71.2}, {"distance_Å": 1.3, "r²SCAN": 17.66, "LDA": 16.64, "PBE0": 18.8, "ωB97M-V": 19.3, "Hartree–Fock": 22.45, "MP2": 18.53, "CCSD(T)": 19.5, "ZBL": 34.88, "Kr–C": 36.28, "Molière": 48.96}, {"distance_Å": 1.4, "r²SCAN": 10.98, "LDA": 10.08, "PBE0": 12.11, "ωB97M-V": 12.56, "Hartree–Fock": 15.49, "MP2": 11.85, "CCSD(T)": 12.66, "ZBL": 24.87, "Kr–C": 25.45, "Molière": 33.87}, {"distance_Å": 1.5, "r²SCAN": 6.814, "LDA": 5.976, "PBE0": 7.865, "ωB97M-V": 8.255, "Hartree–Fock": 10.98, "MP2": 7.615, "CCSD(T)": 8.252, "ZBL": 17.98, "Kr–C": 17.99, "Molière": 23.55}, {"distance_Å": 1.6, "r²SCAN": 4.068, "LDA": 3.283, "PBE0": 5.05, "ωB97M-V": 5.408, "Hartree–Fock": 7.952, "MP2": 4.912, "CCSD(T)": 5.394, "ZBL": 13.15, "Kr–C": 12.79, "Molière": 16.45}, {"distance_Å": 1.8, "r²SCAN": 0.951, "LDA": 0.313, "PBE0": 1.841, "ωB97M-V": 2.146, "Hartree–Fock": 4.368, "MP2": 1.845, "CCSD(T)": 2.128, "ZBL": 7.278, "Kr–C": 6.56, "Molière": 8.115}, {"distance_Å": 2.0, "r²SCAN": -0.595, "LDA": -1.107, "PBE0": 0.194, "ωB97M-V": 0.452, "Hartree–Fock": 2.396, "MP2": 0.231, "CCSD(T)": 0.43, "ZBL": 4.186, "Kr–C": 3.414, "Molière": 4.053}, {"distance_Å": 2.2, "r²SCAN": -1.383, "LDA": -1.787, "PBE0": -0.689, "ωB97M-V": -0.474, "Hartree–Fock": 1.216, "MP2": -0.649, "CCSD(T)": -0.496, "ZBL": 2.486, "Kr–C": 1.797, "Molière": 2.045}], "closest_approach": {"about": "The turning point of a head-on collision with that energy in the centre-of-mass frame, by interpolating each method's energies.", "values": [{"energy_eV": 1, "distance_Å": {"r²SCAN": 1.795, "LDA": 1.738, "PBE0": 1.886, "ωB97M-V": 1.922, "MP2": 1.89, "CCSD(T)": 1.919, "ZBL": 2.574, "Kr–C": 2.385, "Molière": 2.412}, "formulas'_errors_in_%_of_r²SCAN's_distance": {"ZBL": 43.4, "Kr–C": 32.8, "Molière": 34.3}, "of_the_methods_but_Hartree–Fock": {"spread_in_%_of_r²SCAN's_distance": 10.2, "against_ZBL": "all stop the atoms closer together"}}, {"energy_eV": 3, "distance_Å": {"r²SCAN": 1.653, "LDA": 1.614, "PBE0": 1.711, "ωB97M-V": 1.733, "Hartree–Fock": 1.927, "MP2": 1.708, "CCSD(T)": 1.732, "ZBL": 2.127, "Kr–C": 2.04, "Molière": 2.088}, "formulas'_errors_in_%_of_r²SCAN's_distance": {"ZBL": 28.6, "Kr–C": 23.4, "Molière": 26.3}, "of_the_methods_but_Hartree–Fock": {"spread_in_%_of_r²SCAN's_distance": 7.2, "against_ZBL": "all stop the atoms closer together"}}, {"energy_eV": 10, "distance_Å": {"r²SCAN": 1.42, "LDA": 1.401, "PBE0": 1.444, "ωB97M-V": 1.454, "Hartree–Fock": 1.528, "MP2": 1.438, "CCSD(T)": 1.455, "ZBL": 1.691, "Kr–C": 1.673, "Molière": 1.74}, "formulas'_errors_in_%_of_r²SCAN's_distance": {"ZBL": 19.1, "Kr–C": 17.9, "Molière": 22.6}, "of_the_methods_but_Hartree–Fock": {"spread_in_%_of_r²SCAN's_distance": 3.8, "against_ZBL": "all stop the atoms closer together"}}, {"energy_eV": 30, "distance_Å": {"r²SCAN": 1.188, "LDA": 1.18, "PBE0": 1.196, "ωB97M-V": 1.2, "Hartree–Fock": 1.226, "MP2": 1.195, "CCSD(T)": 1.202, "ZBL": 1.344, "Kr–C": 1.353, "Molière": 1.433}, "formulas'_errors_in_%_of_r²SCAN's_distance": {"ZBL": 13.1, "Kr–C": 13.9, "Molière": 20.6}, "of_the_methods_but_Hartree–Fock": {"spread_in_%_of_r²SCAN's_distance": 1.9, "against_ZBL": "all stop the atoms closer together"}}, {"energy_eV": 100, "distance_Å": {"r²SCAN": 0.928, "LDA": 0.924, "PBE0": 0.93, "ωB97M-V": 0.931, "Hartree–Fock": 0.937, "MP2": 0.932, "CCSD(T)": 0.932, "ZBL": 1.014, "Kr–C": 1.028, "Molière": 1.111}, "formulas'_errors_in_%_of_r²SCAN's_distance": {"ZBL": 9.3, "Kr–C": 10.8, "Molière": 19.7}, "of_the_methods_but_Hartree–Fock": {"spread_in_%_of_r²SCAN's_distance": 0.8, "against_ZBL": "all stop the atoms closer together"}}, {"energy_eV": 300, "distance_Å": {"r²SCAN": 0.706, "LDA": 0.705, "PBE0": 0.707, "ωB97M-V": 0.707, "Hartree–Fock": 0.708, "MP2": 0.708, "CCSD(T)": 0.707, "ZBL": 0.754, "Kr–C": 0.767, "Molière": 0.835}, "formulas'_errors_in_%_of_r²SCAN's_distance": {"ZBL": 6.8, "Kr–C": 8.5, "Molière": 18.2}, "of_the_methods_but_Hartree–Fock": {"spread_in_%_of_r²SCAN's_distance": 0.4, "against_ZBL": "all stop the atoms closer together"}}, {"energy_eV": 1000, "distance_Å": {"r²SCAN": 0.512, "LDA": 0.511, "PBE0": 0.512, "ωB97M-V": 0.512, "Hartree–Fock": 0.512, "MP2": 0.512, "CCSD(T)": 0.512, "ZBL": 0.517, "Kr–C": 0.527, "Molière": 0.563}, "formulas'_errors_in_%_of_r²SCAN's_distance": {"ZBL": 1.0, "Kr–C": 2.9, "Molière": 10.0}, "of_the_methods_but_Hartree–Fock": {"spread_in_%_of_r²SCAN's_distance": 0.3, "against_ZBL": "all stop the atoms closer together"}}, {"energy_eV": 3000, "distance_Å": {"r²SCAN": 0.3436, "LDA": 0.3431, "PBE0": 0.3435, "ωB97M-V": 0.3437, "Hartree–Fock": 0.3437, "MP2": 0.3438, "CCSD(T)": 0.3437, "ZBL": 0.3463, "Kr–C": 0.3516, "Molière": 0.3599}, "formulas'_errors_in_%_of_r²SCAN's_distance": {"ZBL": 0.8, "Kr–C": 2.3, "Molière": 4.7}, "of_the_methods_but_Hartree–Fock": {"spread_in_%_of_r²SCAN's_distance": 0.2, "against_ZBL": "all stop the atoms closer together"}}]}, "momentum_transfer_cross_section": {"about": "The classical scattering integral of 1 − cos θ over the impact area, at that energy in the centre-of-mass frame, by our own quadrature. A calculated curve counts only where it's positive, so the pair's attraction is left out. The nuclear stopping is the energy that the moving atom loses to one at rest, integrated over the impact area, and so is that area times half its loss in a head-on collision. It's for the elements' mean masses, and leaves out electronic stopping.", "values": [{"energy_eV": 100, "area_Å²": {"r²SCAN": 3.19, "LDA": 3.16, "PBE0": 3.2, "ωB97M-V": 3.21, "MP2": 3.21, "CCSD(T)": 3.22, "ZBL": 3.85, "Kr–C": 3.96, "Molière": 4.56}, "formulas'_errors_in_%_of_r²SCAN's_area": {"ZBL": 20.7, "Kr–C": 24.1, "Molière": 42.9}, "nuclear_stopping": {"Ca on Cu": {"energy_in_the_laboratory_eV": 163, "eV_Å²": {"r²SCAN": 247.0, "ZBL": 298.0}}, "Cu on Ca": {"energy_in_the_laboratory_eV": 259, "eV_Å²": {"r²SCAN": 391.0, "ZBL": 472.0}}}}, {"energy_eV": 300, "area_Å²": {"r²SCAN": 1.9, "LDA": 1.89, "PBE0": 1.9, "ωB97M-V": 1.9, "MP2": 1.91, "CCSD(T)": 1.9, "ZBL": 2.2, "Kr–C": 2.28, "Molière": 2.69}, "formulas'_errors_in_%_of_r²SCAN's_area": {"ZBL": 15.9, "Kr–C": 19.9, "Molière": 41.8}, "nuclear_stopping": {"Ca on Cu": {"energy_in_the_laboratory_eV": 489, "eV_Å²": {"r²SCAN": 440.0, "ZBL": 511.0}}, "Cu on Ca": {"energy_in_the_laboratory_eV": 776, "eV_Å²": {"r²SCAN": 698.0, "ZBL": 810.0}}}}, {"energy_eV": 1000, "area_Å²": {"r²SCAN": 1.01, "LDA": 1.01, "PBE0": 1.01, "ωB97M-V": 1.01, "MP2": 1.02, "CCSD(T)": 1.01, "ZBL": 1.08, "Kr–C": 1.12, "Molière": 1.32}, "formulas'_errors_in_%_of_r²SCAN's_area": {"ZBL": 7.0, "Kr–C": 10.9, "Molière": 30.0}, "nuclear_stopping": {"Ca on Cu": {"energy_in_the_laboratory_eV": 1631, "eV_Å²": {"r²SCAN": 783.0, "ZBL": 838.0}}, "Cu on Ca": {"energy_in_the_laboratory_eV": 2586, "eV_Å²": {"r²SCAN": 1240.0, "ZBL": 1330.0}}}}, {"energy_eV": 3000, "area_Å²": {"r²SCAN": 0.506, "LDA": 0.505, "PBE0": 0.506, "ωB97M-V": 0.506, "MP2": 0.507, "CCSD(T)": 0.507, "ZBL": 0.512, "Kr–C": 0.53, "Molière": 0.583}, "formulas'_errors_in_%_of_r²SCAN's_area": {"ZBL": 1.2, "Kr–C": 4.8, "Molière": 15.1}, "nuclear_stopping": {"Ca on Cu": {"energy_in_the_laboratory_eV": 4892, "eV_Å²": {"r²SCAN": 1170.0, "ZBL": 1190.0}}, "Cu on Ca": {"energy_in_the_laboratory_eV": 7757, "eV_Å²": {"r²SCAN": 1860.0, "ZBL": 1880.0}}}}]}, "electronic_states": {"about": "In r²SCAN. The screening is the energy as a share of the bare nuclei's repulsion. The spin is the excess of electrons with one spin over those with the other, or 2S. Where S² is well over S(S + 1), the determinant mixes several spin states, and its spin needn't be the true ground state's. Other methods' spins are given where their lowest configuration's differs. A dipole is positive if the second atom's end is. The next configuration's energy is over the lowest's, and is given only where one that was run lies within 1 eV. It has to differ in its numbers of σ, π, δ or φ electrons, or of doubly filled orbitals.", "values": [{"distance_Å": 0.2, "screening": 0.258, "electrons": "21 σ, 22 π, 6 δ", "spin": 5, "S²": 8.76, "highest_filled_level_eV": -4.34, "dipole_D": 1.01, "starts_tried": 17}, {"distance_Å": 0.25, "screening": 0.198, "electrons": "21 σ, 24 π, 4 δ", "spin": 1, "S²": 0.75, "highest_filled_level_eV": -4.52, "dipole_D": 1.14, "starts_tried": 8}, {"distance_Å": 0.3, "screening": 0.152, "electrons": "21 σ, 24 π, 4 δ", "spin": 1, "S²": 0.75, "highest_filled_level_eV": -4.57, "dipole_D": 0.87, "starts_tried": 9}, {"distance_Å": 0.35, "screening": 0.12, "electrons": "21 σ, 24 π, 4 δ", "spin": 1, "S²": 0.75, "highest_filled_level_eV": -4.9, "dipole_D": -0.44, "starts_tried": 11}, {"distance_Å": 0.4, "screening": 0.0969, "electrons": "21 σ, 24 π, 4 δ", "spin": 1, "S²": 0.75, "highest_filled_level_eV": -5.03, "dipole_D": -3.51, "next_configuration_eV": 0.01, "starts_tried": 18}, {"distance_Å": 0.45, "screening": 0.0798, "electrons": "22 σ, 23 π, 4 δ", "spin": 1, "S²": 0.77, "highest_filled_level_eV": -3.87, "dipole_D": -4.36, "next_configuration_eV": 0.73, "starts_tried": 16}, {"distance_Å": 0.5, "screening": 0.0647, "electrons": "23 σ, 22 π, 4 δ", "spin": 3, "S²": 3.75, "highest_filled_level_eV": -4.16, "dipole_D": -1.1, "starts_tried": 18}, {"distance_Å": 0.6, "screening": 0.0404, "electrons": "24 σ, 21 π, 4 δ", "spin": 1, "S²": 0.77, "highest_filled_level_eV": -3.04, "dipole_D": -1.57, "starts_tried": 14}, {"distance_Å": 0.7, "screening": 0.026, "electrons": "24 σ, 21 π, 4 δ", "spin": 1, "S²": 0.76, "highest_filled_level_eV": -2.68, "dipole_D": -3.25, "starts_tried": 11}, {"distance_Å": 0.8, "screening": 0.0176, "electrons": "24 σ, 21 π, 4 δ", "spin": 1, "S²": 0.76, "highest_filled_level_eV": -2.66, "dipole_D": -4.11, "next_configuration_eV": 0.98, "starts_tried": 11}, {"distance_Å": 0.9, "screening": 0.0123, "electrons": "24 σ, 21 π, 4 δ", "spin": 1, "S²": 0.76, "highest_filled_level_eV": -2.71, "dipole_D": -4.8, "next_configuration_eV": 0.9, "starts_tried": 13}, {"distance_Å": 1.0, "screening": 0.00861, "electrons": "24 σ, 21 π, 4 δ", "spin": 1, "S²": 0.76, "highest_filled_level_eV": -2.75, "dipole_D": -5.36, "next_configuration_eV": 0.79, "starts_tried": 14}, {"distance_Å": 1.1, "screening": 0.00597, "electrons": "24 σ, 21 π, 4 δ", "spin": 1, "S²": 0.77, "highest_filled_level_eV": -2.77, "dipole_D": -5.73, "next_configuration_eV": 0.65, "starts_tried": 14}, {"distance_Å": 1.2, "screening": 0.00408, "electrons": "24 σ, 21 π, 4 δ", "spin": 1, "S²": 0.77, "highest_filled_level_eV": -2.75, "dipole_D": -5.93, "next_configuration_eV": 0.49, "starts_tried": 14}, {"distance_Å": 1.3, "screening": 0.00275, "electrons": "24 σ, 21 π, 4 δ", "spin": 1, "S²": 0.77, "highest_filled_level_eV": -2.7, "dipole_D": -6.0, "next_configuration_eV": 0.34, "starts_tried": 16}, {"distance_Å": 1.4, "screening": 0.00184, "electrons": "24 σ, 21 π, 4 δ", "spin": 1, "S²": 0.77, "highest_filled_level_eV": -2.63, "dipole_D": -6.02, "next_configuration_eV": 0.19, "starts_tried": 16}, {"distance_Å": 1.5, "screening": 0.00122, "electrons": "24 σ, 21 π, 4 δ", "spin": 1, "S²": 0.77, "highest_filled_level_eV": -2.53, "dipole_D": -6.05, "next_configuration_eV": 0.03, "starts_tried": 14}, {"distance_Å": 1.6, "screening": 0.000779, "electrons": "25 σ, 20 π, 4 δ", "spin": 1, "S²": 0.76, "highest_filled_level_eV": -3.07, "dipole_D": -0.61, "next_configuration_eV": 0.13, "starts_tried": 14}, {"distance_Å": 1.8, "screening": 0.000205, "electrons": "25 σ, 20 π, 4 δ", "spin": 1, "S²": 0.76, "highest_filled_level_eV": -3.11, "dipole_D": -0.68, "next_configuration_eV": 0.45, "starts_tried": 10}, {"distance_Å": 2.0, "screening": -0.000142, "electrons": "25 σ, 20 π, 4 δ", "spin": 1, "S²": 0.76, "highest_filled_level_eV": -3.18, "dipole_D": -0.83, "next_configuration_eV": 0.76, "starts_tried": 10}, {"distance_Å": 2.2, "screening": -0.000364, "electrons": "25 σ, 20 π, 4 δ", "spin": 1, "S²": 0.76, "highest_filled_level_eV": -3.28, "dipole_D": -1.13, "starts_tried": 12}]}, "convergence_with_the_basis": [{"distance_Å": 0.35, "r²SCAN_eV": {"double_zeta": 2904.2, "triple_zeta": 2860.6, "quadruple_zeta": 2858.0}, "triple_over_quadruple_in_%": 0.1}, {"distance_Å": 0.7, "r²SCAN_eV": {"double_zeta": 317.0, "triple_zeta": 310.6, "quadruple_zeta": 310.3}, "triple_over_quadruple_in_%": 0.1}, {"distance_Å": 1.2, "r²SCAN_eV": {"double_zeta": 29.46, "triple_zeta": 28.37, "quadruple_zeta": 28.23}, "triple_over_quadruple_in_%": 0.5}, {"distance_Å": 1.6, "r²SCAN_eV": {"double_zeta": 4.35, "triple_zeta": 4.068, "quadruple_zeta": 4.029}, "triple_over_quadruple_in_%": 1.0}], "against_VASP": {"about": "How close VASP's PAW files can come. These are other runs than those above: r²SCAN without spin and with Fermi smearing of 0.3 eV, for the pair and its atoms, so that both codes treat spin and occupations alike. The values are free energies. VASP had its PBE-made files, a cubic box of 11 Å and the stated cutoff. Its error is against PySCF with all electrons, and includes those of its frozen cores, its overlapping spheres, its cutoff and its box, and that of PySCF's basis. The box's reached 3.5% in tests with Cs, at 3 eV. VASP's error is given as a percentage only where the all-electron repulsion is over 3 eV. A null is a run that didn't converge or finish, as VASP's may not where its spheres overlap far.", "values": [{"distance_Å": 0.8, "all_electrons_eV": 183.4, "VASP_eV": {"Ca_pv and Cu at 400 eV": 134.7, "Ca_sv and Cu_pv at 400 eV": 270.2, "Ca_sv_GW and Cu_sv_GW at 900 eV": 284.4}, "error_in_%": {"Ca_pv and Cu at 400 eV": -26.6, "Ca_sv and Cu_pv at 400 eV": 47.4, "Ca_sv_GW and Cu_sv_GW at 900 eV": 55.1}}, {"distance_Å": 0.9, "all_electrons_eV": 113.6, "VASP_eV": {"Ca_pv and Cu at 400 eV": 74.35, "Ca_sv and Cu_pv at 400 eV": 163.9, "Ca_sv_GW and Cu_sv_GW at 900 eV": 161.6}, "error_in_%": {"Ca_pv and Cu at 400 eV": -34.6, "Ca_sv and Cu_pv at 400 eV": 44.3, "Ca_sv_GW and Cu_sv_GW at 900 eV": 42.2}}, {"distance_Å": 1.0, "all_electrons_eV": 71.74, "VASP_eV": {"Ca_pv and Cu at 400 eV": 41.85, "Ca_sv and Cu_pv at 400 eV": 109.2, "Ca_sv_GW and Cu_sv_GW at 900 eV": 91.11}, "error_in_%": {"Ca_pv and Cu at 400 eV": -41.7, "Ca_sv and Cu_pv at 400 eV": 52.3, "Ca_sv_GW and Cu_sv_GW at 900 eV": 27.0}}, {"distance_Å": 1.1, "all_electrons_eV": 45.16, "VASP_eV": {"Ca_pv and Cu at 400 eV": 25.06, "Ca_sv and Cu_pv at 400 eV": 71.74, "Ca_sv_GW and Cu_sv_GW at 900 eV": 52.11}, "error_in_%": {"Ca_pv and Cu at 400 eV": -44.5, "Ca_sv and Cu_pv at 400 eV": 58.8, "Ca_sv_GW and Cu_sv_GW at 900 eV": 15.4}}, {"distance_Å": 1.2, "all_electrons_eV": 28.16, "VASP_eV": {"Ca_pv and Cu at 400 eV": 16.18, "Ca_sv and Cu_pv at 400 eV": 42.63, "Ca_sv_GW and Cu_sv_GW at 900 eV": 30.51}, "error_in_%": {"Ca_pv and Cu at 400 eV": -42.6, "Ca_sv and Cu_pv at 400 eV": 51.4, "Ca_sv_GW and Cu_sv_GW at 900 eV": 8.3}}, {"distance_Å": 1.3, "all_electrons_eV": 17.41, "VASP_eV": {"Ca_pv and Cu at 400 eV": 11.13, "Ca_sv and Cu_pv at 400 eV": 24.48, "Ca_sv_GW and Cu_sv_GW at 900 eV": 18.13}, "error_in_%": {"Ca_pv and Cu at 400 eV": -36.1, "Ca_sv and Cu_pv at 400 eV": 40.6, "Ca_sv_GW and Cu_sv_GW at 900 eV": 4.1}}, {"distance_Å": 1.4, "all_electrons_eV": 10.69, "VASP_eV": {"Ca_pv and Cu at 400 eV": 7.914, "Ca_sv and Cu_pv at 400 eV": 14.02, "Ca_sv_GW and Cu_sv_GW at 900 eV": 10.86}, "error_in_%": {"Ca_pv and Cu at 400 eV": -25.9, "Ca_sv and Cu_pv at 400 eV": 31.2, "Ca_sv_GW and Cu_sv_GW at 900 eV": 1.6}}, {"distance_Å": 1.5, "all_electrons_eV": 6.468, "VASP_eV": {"Ca_pv and Cu at 400 eV": 5.547, "Ca_sv and Cu_pv at 400 eV": 8.099, "Ca_sv_GW and Cu_sv_GW at 900 eV": 6.487}, "error_in_%": {"Ca_pv and Cu at 400 eV": -14.2, "Ca_sv and Cu_pv at 400 eV": 25.2, "Ca_sv_GW and Cu_sv_GW at 900 eV": 0.3}}, {"distance_Å": 1.6, "all_electrons_eV": 3.783, "VASP_eV": {"Ca_pv and Cu at 400 eV": 3.697, "Ca_sv and Cu_pv at 400 eV": 4.626, "Ca_sv_GW and Cu_sv_GW at 900 eV": 3.77}, "error_in_%": {"Ca_pv and Cu at 400 eV": -2.3, "Ca_sv and Cu_pv at 400 eV": 22.3, "Ca_sv_GW and Cu_sv_GW at 900 eV": -0.3}}, {"distance_Å": 1.8, "all_electrons_eV": 0.823, "VASP_eV": {"Ca_pv and Cu at 400 eV": 1.14, "Ca_sv and Cu_pv at 400 eV": 1.089, "Ca_sv_GW and Cu_sv_GW at 900 eV": 0.811}}, {"distance_Å": 2.0, "all_electrons_eV": -0.621, "VASP_eV": {"Ca_pv and Cu at 400 eV": -0.381, "Ca_sv and Cu_pv at 400 eV": -0.52, "Ca_sv_GW and Cu_sv_GW at 900 eV": -0.63}}]}, "run_times": ["a free atom's levels in PySCF, in r²SCAN and then Hartree–Fock, to choose its frozen core, 2 runs (1 atoms): 3 s each on 16 vCPUs (AMD EPYC).", "all-electron runs of a free atom in PySCF: a search of its configurations in r²SCAN, and then LDA, PBE0, ωB97M-V, Hartree–Fock, MP2 and CCSD(T), 2 runs (1 atoms): 25 to 32 s each on 16 vCPUs (AMD EPYC).", "all-electron runs of the pair at each distance in PySCF: a search of its configurations in r²SCAN, and then LDA, PBE0, ωB97M-V, Hartree–Fock, MP2 and CCSD(T) (2 atoms): 2,282 s on 32 vCPUs (AMD EPYC).", "a search of the pair's configurations, in all-electron Hartree–Fock in PySCF (2 atoms): 572 s on 16 vCPUs (AMD EPYC).", "all-electron runs of a free atom in PySCF, from each high-spin filling of its s and d orbitals: r²SCAN, LDA, PBE0, ωB97M-V, Hartree–Fock, MP2 and CCSD(T) (1 atoms): 25 s on 16 vCPUs (Intel Xeon).", "all-electron r²SCAN single points without spin in PySCF, of the pair and its atoms (2 atoms): 82 s on 16 vCPUs (AMD EPYC)."]}